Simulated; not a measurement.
{"formula": "Li2CaThCl8", "space_group": "P-1", "property": "refractive index and optical absorption", "method": {"name": "r²SCAN+rVV10 by independent particles, moved to HSE06's gap, without excitons, local fields, phonons or spin–orbit coupling", "program": "dft", "known_error": "In our tests on 54 crystals with direct gaps over 1.2 eV, it missed the refractive index measured below the gap by 3% on average, while Abbe numbers were about a quarter too high, and absorption near the edge was often only half the measured."}, "notes": ["The onsets rest on HSE06's gap, which is too narrow in such halides, and leave out excitons, which lower a real edge and so take back part of that error. In our tests on five, that gap lay from 1.5 eV under the measured edge of absorption to 0.3 above it.", "The remaining notes are on the crystal's structure and ground state.", "The gap of a halide in r²SCAN+rVV10 is typically 25 to 35% too narrow, by our tests."], "structure": {"cell": {"a": 6.371, "b": 6.498, "c": 8.333, "alpha": 106.6, "beta": 89.86, "gamma": 101.66}, "sites": [["Li", "2i", 0.4518, 0.634, 0.1709], ["Ca", "1a", 0, 0, 0], ["Th", "1b", 0, 0, 0.5], ["Cl", "2i", 0.1097, 0.7632, 0.6909], ["Cl", "2i", 0.1082, 0.7488, 0.1978], ["Cl", "2i", 0.3912, 0.2534, 0.5546], ["Cl", "2i", 0.3918, 0.2565, 0.0521]], "relaxed_in": "r²SCAN+rVV10", "starting_structure": "a calculated one from the Alexandria database"}, "values": {"refractive_index_at_long_wavelengths": 1.69, "electronic_permittivity": 2.87, "refractive_index_at_589_nm": 1.72, "refractive_index_at_589_nm_by_polarisation": {"at 35° from b": 1.69, "at 11° from c": 1.73, "at 35° from a": 1.73}, "birefringence_at_long_wavelengths": 0.04, "birefringence_at_589_nm": 0.044, "abbe_number": 42, "onset_of_direct_absorption_at_1_per_μm_eV": 5.9, "onset_above_band_gap_eV": 0.23, "onset_of_direct_absorption_at_10_per_μm_eV": 6.29, "direct_absorption_at_589_nm_per_μm": 0, "efficiency_of_an_ideal_solar_cell_0.5_μm_thick_by_direct_absorption_percent": 0.0}, "ground_state": {"method": "r²SCAN+rVV10", "program": "dft", "energy_above_hull_meV_per_atom": 74, "magnetic_order": "none"}, "notes_on_the_results": {"notes": ["Every transition is moved up by 1.01 eV, which makes the least direct gap 5.76 eV, as in HSE06. The band gap in HSE06 is 5.66 eV, and without phonons nothing is absorbed between the two.", "The transition across r²SCAN+rVV10's least direct gap, at Γ, is forbidden or nearly so: its Kane energy 2|p|²/m is under 0.01 eV. The first transition at that point whose mean Kane energy is 1 eV or more lies 1.57 eV higher.", "Some polarisation reaches 1 per μm at 5.87 eV, and at 6.01 eV all of them do, a spread of 0.14 eV. The first polarisation lies at 28° from a and the last at 52° from a, 78° apart.", "Up to 13 eV, the mean ε₂, smoothed by 0.1 eV, has peaks of 2.5 at 7.3 eV, 3.3 at 8.6 eV and 4.4 at 10.7 eV."]}, "run_times": {"this_property": ["HSE06 single point with band energies (12 atoms, 18 k-points, bands at 6 k-points): 17 s on 16 vCPUs (Intel Xeon).", "r²SCAN+rVV10 single point with independent-particle optics (12 atoms, 60 k-points, 118 bands, k·p interpolation between the k-points): 33 s on 16 vCPUs (Intel Xeon).", "r²SCAN+rVV10 single point with independent-particle optics (12 atoms, 60 k-points, 1 k-point for the optics, 50 empty bands): 17 s on 16 vCPUs (Intel Xeon).", "Together these used 18 vCPU-minutes."]}}